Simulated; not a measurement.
{"property": "core-level binding energies and their shifts (XPS)", "surface": "amorphous HfO₂ with 6.7 OH per nm²", "species": "butanal (butanal), adsorbed whole. Its O is bonded to 2 Hf of the surface; 1 of its C is bonded to 1 O of the surface. Within the slab 1 Hf–O bond opened.", "structure_from": "r²SCAN+rVV10 in our DFT code relaxed it, after a search with a learned potential. It's the lowest structure found in which the adsorbate stays whole, and its reactions, which may lead lower, weren't searched for. In that functional it lies at -1.23 eV from the clean slab and the free adsorbate.", "series": ["Core levels after adsorption of aldehydes and ketones on amorphous HfO₂ with 6.7 OH per nm², changing the groups on the carbonyl", "Core levels after adsorption of butanal on hydroxylated amorphous oxides, changing the oxide"], "slab": "The slab was cut from a glass that the learned potential PET-MAD-S 1.6 quenched from the melt, and that r²SCAN+rVV10 relaxed to zero stress. Its lower part is held, and carries three split water molecules. That potential placed the water, and annealed the slab, and r²SCAN+rVV10 then chose among several forms. Here its cell has 64 O, 28 Hf, 22 H and 4 C in all, on 1.19 nm², which makes 0.84 of the added species per nm². This is one patch of 1.2 nm² of one glass, whose sites differ from each other and from other patches'.", "definition": "A binding energy is the energy that takes one electron out of that atom's core shell, with the other electrons relaxed and the nuclei held, as in the main line of an X-ray photoelectron spectrum (XPS). It counts from the clean face's vacuum level, with the substrate's own lines held where they are on the clean face, as spectra are aligned in practice. A measured spectrum counts from the sample's Fermi level, and so lies several eV lower, so it's the distances between the lines here, the substrate's included, that compare with one. A shift is this line less the other, so that a positive one is a higher binding energy. Its initial-state part is the change in the depth of the shell's Kohn–Sham level without a hole, and its final-state part is the rest, which is negative where the hole is better screened. Satellites, multiplets and vibrations are left out.", "method": "Plane-wave PAW DFT in VASP 6.6.1, in r²SCAN, HSE06 and PBEsol, all on that one structure, with a cutoff of 450 eV, real-space projectors, Gaussian smearing of 0.05 eV, the Γ point, and the Coulomb kernel cut off across the vacuum. The PAW files are O, Hf_sv_GW, H and C. Each energy is the difference of two self-consistent total energies, with and without the hole (ΔSCF). The hole is spherical and has no spin, and the rest of the core is frozen. The runs have no spin. The electron leaves the slab. Our own classical correction turns the thin slab, with a hole in every cell, into a thick solid with one hole. It treats the hole as a charge in a layered dielectric (after Komsa and Pasquarello, Phys. Rev. Lett. 110, 095505, 2013), whose permittivity is the slab's own answer to a field in r²SCAN. With a hole the bands' fillings are held, with few or no empty bands, so VASP's warnings of too few bands and of their order are expected. The energy is minimised until a step gains under 3 meV, or for at most 16 steps (twice, if those still gain over 30), in PBEsol from the ground state's orbitals, and then in each other functional from the last one's. That aims at the state which grows out of the ground state, though where the hole pulls an empty level down, electrons can drift into it. Charges are Bader's, from critic2, and count the hole's own. They're only a rough guide to a shift, since a hole makes its atom's basin swell, and the border between two atoms of one element moves easily. So a species' gain of Bader electrons overstates what the hole draws from the slab, most of all where its atom is bonded to the surface. A bond here is a distance within about 0.4 Å of the sum of two covalent radii.", "scale": "The calculation gives only differences, so each functional is made to match one measured line of each element, which no shift depends on: O 1s at 539.9 eV in H2O gas (as given by Ozaki et al., 2016); C 1s at 290.84 eV in CH4 gas (as given by Wang and Chong, 2025); Hf 4f7/2 at 14.2 eV from the Fermi level in hafnium (as given by the X-Ray Data Booklet), with HSE06 made to match r²SCAN on HfCl4 gas instead. ", "known_errors": "Our lab check was on OH, water and small molecules on oxides, half of them on TiO₂. r²SCAN missed 14 measured shifts between two lines of one element in one sample by 0.30 eV on average, or 11% of their mean size (HSE06 by 0.31 eV and PBEsol by 0.29 eV), and by 1.1 at most, and had the right sign in 14 of the 14 of 0.2 eV or more. It missed 4 distances between lines of unlike elements by 0.34 eV on average, or 0.16% (HSE06 by 0.26 eV and PBEsol by 0.53 eV), and by 0.5 at most. That met our own marks. It had no case like this one, with such a species on this sort of substrate, so these values' errors may be larger. A transition metal's own line in a compound is less sure: r²SCAN missed 6 measured shifts of Ti, Cr, Fe and Co between gases by 0.45 eV on average, or 18% (HSE06 by 0.30 eV). The scale of Hf is set in a metallic crystal, and carries over to other materials less well. On such scales r²SCAN's binding energies of gases were off from measurements by -0.1 to +0.1 eV for Sn, -1.2 to -0.3 eV for Ti, -1.1 to -0.3 eV for Cr, +0.3 to +0.4 eV for Fe and +0.2 to +0.9 eV for Co (at most 0.3%), and no other element was tested. A distance between such a line and another element's has that error too, and shifts between like compounds should be surer. On the molecules by which we chose the PAW files, r²SCAN's shifts differed on average from those of all-electron PySCF, whose whole core relaxes, by 0.03 eV for O (2%; 8 molecules; 0.05 eV in the final-state part alone), 0.05 eV for C (1%; 10 molecules; 0.03 eV in the final-state part alone) and 0.04 eV for Hf (2%; 3 molecules; 0.25 eV in the final-state part alone). In tests on a few insulators and semiconductors, a line moved by 0.03 eV on average and 0.16 at most with the holes twice as far apart, at the same coverage (21 holes, in PBEsol); by 0.03 eV on average and 0.10 at most with a thicker slab (9 holes, in PBEsol); by 0.01 eV on average and 0.08 at most with a finer k-mesh (15 holes, in PBEsol); by 0.03 eV on average and 0.13 at most with a cutoff of 600 eV and exact projectors (9 holes, in r²SCAN). Between our thin slabs of one compound, the distance of the substrate's own lines from each other varies by up to about 0.4 eV (0.7 in SrTiO₃). No shift of a surface species from a free molecule was checked against measurements, and such a one also has the error of the face's vacuum level. The lines are for this coverage, and include the field of the species in the other cells. In three PBEsol tests outside metals, a quarter of the coverage moved a line by 0.14 to 0.37 eV, or 14 to 27% of the species' change to the vacuum level. A line also depends on its structure: bonds 0.02 Å shorter moved one molecule's Hf 4f by 0.22 eV.", "substrate": {"about": "Its own lines are of a hole on one atom near the clean slab's middle, which is only 6 Å under its outermost atoms, moved by their initial-state shifts to the mean of that element's atoms there.", "binding_energy_eV": {"Hf 4f7/2": {"r²SCAN": 20.53, "HSE06": 20.5, "PBEsol": 20.19}, "O 1s": {"r²SCAN": 534.35, "HSE06": 534.35, "PBEsol": 534.51}}, "standard_deviation_of_those_atoms'_levels_in_r²SCAN_eV": {"Hf": 0.2, "O": 0.3}, "electronic_permittivity_in_the_slab's_middle_in_r²SCAN": 4.4, "change_of_the_vacuum_level_from_the_clean_face's_in_r²SCAN_eV": -0.05}, "lines": [{"line": "O 1s", "atom": "O1", "which_is": "O in butanal, bonded to C, and to 2 Hf of the surface", "atoms_like_it_with_itself": 1, "bond_lengths_ang": {"C": [1.39], "surface Hf": [2.16, 2.3]}, "height_over_the_clean_face's_outermost_heavy_atom_ang": -1.8, "binding_energy_eV": {"r²SCAN": 535.89, "HSE06": 535.89, "PBEsol": 535.98}, "shifts": [{"from": "the substrate's own line", "eV": {"r²SCAN": 1.54, "HSE06": 1.54, "PBEsol": 1.47}, "initial-state_part_in_r²SCAN_eV": 0.87, "final-state_part_in_r²SCAN_eV": 0.67}, {"from": "free butanal's O bonded to C", "eV": {"r²SCAN": -2.31, "HSE06": -2.31, "PBEsol": -2.31}, "initial-state_part_in_r²SCAN_eV": -0.26, "final-state_part_in_r²SCAN_eV": -2.05}], "in_r²SCAN": {"bader_charge_without_and_with_the_hole_e": [-1.26, -0.75], "species'_gain_of_bader_electrons_with_the_hole": 0.32, "correction_for_the_hole's_images_already_included_eV": 2.64}}, {"line": "C 1s", "atom": "C2", "which_is": "C in butanal, bonded to H, O and C, and to O of the surface", "atoms_like_it_with_itself": 1, "bond_lengths_ang": {"H": [1.1], "O": [1.39], "C": [1.51], "surface O": [1.45]}, "height_over_the_clean_face's_outermost_heavy_atom_ang": -0.6, "binding_energy_eV": {"r²SCAN": 292.31, "HSE06": 292.44, "PBEsol": 292.24}, "shifts": [{"from": "free butanal's C bonded to H, O and C", "eV": {"r²SCAN": -1.34, "HSE06": -1.35, "PBEsol": -1.35}, "initial-state_part_in_r²SCAN_eV": 0.42, "final-state_part_in_r²SCAN_eV": -1.76}], "in_r²SCAN": {"bader_charge_without_and_with_the_hole_e": [1.02, -0.09], "species'_gain_of_bader_electrons_with_the_hole": 0.62, "correction_for_the_hole's_images_already_included_eV": 2.79}}, {"line": "C 1s", "atom": "C3", "which_is": "C in butanal, bonded to 2 H and 2 C", "atoms_like_it_with_itself": 2, "bond_lengths_ang": {"H": [1.09, 1.1], "C": [1.52, 1.52]}, "height_over_the_clean_face's_outermost_heavy_atom_ang": 0.6, "binding_energy_eV": {"r²SCAN": 289.42, "HSE06": 289.46, "PBEsol": 289.43}, "shifts": [{"from": "free butanal's C bonded to 2 H and 2 C (the one at 290.87 eV in r²SCAN, 1.52 and 1.52 Å from its heavy neighbours)", "eV": {"r²SCAN": -1.46, "HSE06": -1.43, "PBEsol": -1.5}, "initial-state_part_in_r²SCAN_eV": -0.32, "final-state_part_in_r²SCAN_eV": -1.14}], "in_r²SCAN": {"bader_charge_without_and_with_the_hole_e": [0.02, -1.08], "species'_gain_of_bader_electrons_with_the_hole": 0.14, "range_of_the_like_atoms'_initial-state_shifts_from_this_one_eV": [0.0, 0.12], "correction_for_the_hole's_images_already_included_eV": 3.01}}, {"line": "C 1s", "atom": "C4", "which_is": "C in butanal, bonded to 3 H and C", "atoms_like_it_with_itself": 1, "bond_lengths_ang": {"H": [1.09, 1.09, 1.1], "C": [1.52]}, "height_over_the_clean_face's_outermost_heavy_atom_ang": 1.7, "binding_energy_eV": {"r²SCAN": 289.65, "HSE06": 289.68, "PBEsol": 289.63}, "shifts": [{"from": "free butanal's C bonded to 3 H and C", "eV": {"r²SCAN": -1.14, "HSE06": -1.12, "PBEsol": -1.19}, "initial-state_part_in_r²SCAN_eV": -0.17, "final-state_part_in_r²SCAN_eV": -0.97}], "in_r²SCAN": {"bader_charge_without_and_with_the_hole_e": [-0.01, -1.11], "species'_gain_of_bader_electrons_with_the_hole": 0.1, "correction_for_the_hole's_images_already_included_eV": 3.17}}, {"line": "Hf 4f7/2", "atom": "Hf5", "which_is": "surface Hf bonded to 6 O, and to O of the species", "atoms_like_it_with_itself": 2, "bond_lengths_ang": {"O": [2.01, 2.03, 2.03, 2.2, 2.25, 2.34], "species O": [2.3]}, "height_over_the_clean_face's_outermost_heavy_atom_ang": -2.3, "binding_energy_eV": {"r²SCAN": 21.0, "HSE06": 21.01, "PBEsol": 20.61}, "shifts": [{"from": "the substrate's own line", "eV": {"r²SCAN": 0.47, "HSE06": 0.51, "PBEsol": 0.42}, "initial-state_part_in_r²SCAN_eV": 0.29, "final-state_part_in_r²SCAN_eV": 0.18}], "in_r²SCAN": {"bader_charge_without_and_with_the_hole_e": [2.67, 2.82], "range_of_the_like_atoms'_initial-state_shifts_from_this_one_eV": [0.0, 0.17], "correction_for_the_hole's_images_already_included_eV": 2.52}}, {"line": "O 1s", "atom": "O6", "which_is": "surface O bonded to H and Hf, and to C of the species", "atoms_like_it_with_itself": 1, "bond_lengths_ang": {"H": [0.99], "Hf": [2.34], "species C": [1.45]}, "hydrogen_bonds": ["donated to O, 1.69 Å from the H"], "height_over_the_clean_face's_outermost_heavy_atom_ang": -0.4, "binding_energy_eV": {"r²SCAN": 537.5, "HSE06": 537.54, "PBEsol": 537.49}, "shifts": [{"from": "the substrate's own line", "eV": {"r²SCAN": 3.15, "HSE06": 3.19, "PBEsol": 2.98}, "initial-state_part_in_r²SCAN_eV": 1.91, "final-state_part_in_r²SCAN_eV": 1.24}], "in_r²SCAN": {"bader_charge_without_and_with_the_hole_e": [-1.25, -0.77], "correction_for_the_hole's_images_already_included_eV": 2.76}}], "agreement_of_the_functionals": {"shifts_whose_sign_they_agree_on": 7, "shifts_whose_sign_they_disagree_on": 0, "their_mean_span": "0.07 eV, or 5% of the shifts' mean size"}, "clean_face's_top_atoms'_binding_energies_in_r²SCAN_eV": ["O bonded to H and 2 Hf, 2.6 Å deep: 535.39", "O bonded to H and 2 Hf, 1.3 Å deep: 536.52", "Hf bonded to 6 O, 3.3 Å deep: 20.79", "O bonded to H and Hf, 1.5 Å deep: 535.20", "Hf bonded to 7 O, 3.3 Å deep: 20.74", "O bonded to 3 Hf, 3.4 Å deep: 534.43", "O bonded to 4 Hf, 3.5 Å deep: 533.94", "O bonded to 4 Hf, 3.2 Å deep: 534.44"], "structure": {"about": "In Å, with z along the outward normal. The atoms with lines are numbered, and the rest of the species and the slab's nearest atoms follow.", "cell_ang": [[11.045, 0.0, 0.0], [-0.301, 10.819, 0.0], [0.0, 0.0, 26.0]], "atoms": ["O1 0.00 0.00 0.00", "C2 -0.57 0.48 1.17", "C3 -1.40 -1.58 2.41", "C4 -1.05 -2.61 3.47", "Hf5 1.49 1.67 -0.51", "O6 0.17 1.70 1.41", "C -0.38 -0.44 2.36", "H -1.79 -3.42 3.49", "H -1.03 -2.16 4.47", "H -0.07 -3.06 3.30", "H -1.47 -2.04 1.42", "H -2.39 -1.16 2.60", "H 0.64 -0.83 2.31", "H -0.45 0.16 3.27", "H -1.63 0.74 1.02", "H -0.40 2.51 1.29", "O 0.47 3.20 -1.32", "O 1.00 0.57 -2.14", "O 3.13 2.21 -1.58", "H 0.06 -3.55 1.28", "Hf -0.86 -0.39 -1.94", "O 1.99 3.40 0.75", "O 3.13 0.23 0.05", "O -2.15 -1.86 -0.84", "O -0.15 -4.00 0.45", "H 2.14 3.30 1.69", "O -1.01 3.94 0.63", "O -1.84 1.58 -1.57", "H 3.05 -0.70 0.33", "O 1.50 5.97 1.78", "Hf -1.19 -3.67 -1.32", "H -1.66 4.50 1.06", "Hf 4.48 0.50 -1.53", "O -0.09 -2.36 -2.44", "Hf 0.84 5.08 0.07", "H 2.24 5.61 2.26"]}, "run_times": ["the ground state of a slab in VASP, in PBEsol and then r²SCAN and then HSE06, with its answer to a field (118 atoms): 2,093 s on 16 vCPUs (AMD EPYC).", "a core hole of a slab in VASP, in PBEsol and then r²SCAN and then HSE06, 6 runs (118 atoms): 1,043 to 1,973 s each on 16 vCPUs (AMD EPYC, Intel Xeon)."]}